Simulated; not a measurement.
{"formula": "YNbO4", "space_group": "C2/m", "property": "lattice thermal conductivity", "of": {"temperature_K": 300}, "method": {"name": "harmonic phonons by finite displacements in r²SCAN", "program": "Our DFT code for the forces and phonopy 4.13 for the interpolation, with our own scripts for the force constants and sums", "known_error": "In our tests of r²SCAN, 11 of 136 crystals with a measured structure had an imaginary mode, and in 7 crystals whose lowest mode was at 20i to 73i cm⁻¹, VASP's lay within 9 cm⁻¹ of it."}, "notes": ["Wavevectors q are in the reciprocal axes of the conventional cell.", "The remaining notes are on the crystal's structure and ground state.", "In a wide-gap oxide of Ti, V, Nb, Ta, Mo or W, the gap in r²SCAN is typically 0 to 15% below the measured edge of absorption, by our tests."], "caution": "Some of these results are doubtful; see the notes after them.", "structure": {"cell": {"a": 13.476, "b": 3.975, "c": 7.14, "beta": 106.32}, "sites": [["Y", "4i", 0.1956, 0, 0.2866], ["Nb", "4i", 0.0974, 0, 0.7049], ["O", "4i", 0.0486, 0, 0.3682], ["O", "4i", 0.1329, 0, 0.9693], ["O", "4i", 0.2398, 0, 0.6391], ["O", "4i", 0.3778, 0, 0.3107]], "relaxed_in": "r²SCAN", "starting_structure": "a calculated one from the Open Quantum Materials Database"}, "values": {"conductivity_W_per_m_K": null}, "ground_state": {"method": "r²SCAN", "program": "our DFT code", "energy_above_hull_meV_per_atom": 116, "magnetic_order": "none"}, "notes_on_the_results": {"notes": ["No conductivity was calculated, since the Boltzmann equation needs every phonon to be real.", "There are imaginary modes at 4 of the 6 wavevectors that were calculated. The lowest calculated mode is 50i cm⁻¹ at the zone-boundary point q = (1, 0, 0). It has 97% of its kinetic energy on Nb, and moves the atoms mostly along b. Nb moves furthest. So the crystal would distort at 0 K, unless zero-point motion prevents it. Heat can make such a structure stable, which harmonic phonons can't show.", "The remaining notes are on the crystal's structure and ground state.", "The crystal lies 116 meV per atom above another structure of this formula, a measured one (COD 1530910) in space group C2/c."]}, "run_times": {"this_property": ["Our DFT code, r²SCAN single point, 25 runs (12 atoms, 72 k-points): 11 to 48 s each on 4 vCPUs (Intel Xeon), summing to 13 min.", "Our DFT code, r²SCAN single point, 72 runs (24 atoms, 36 k-points): 9 to 25 s each on 16 vCPUs, summing to 18 min.", "Our DFT code, r²SCAN DFPT permittivity and Born charges with their ground state (12 atoms, 60 k-points, further k-points of its own for the field's response): 16 s on 16 vCPUs (Intel Xeon).", "phonopy, phonon spectrum and thermal properties from given force constants (12 atoms): 5 s on 4 vCPUs (AMD EPYC).", "phonopy, phonon density of states from given force constants (12 atoms): 3 s on 4 vCPUs (AMD EPYC).", "Together these used 5.8 vCPU-hours."]}}